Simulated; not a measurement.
{"formula": "RbSbF6", "space_group": "R-3", "property": "quasiparticle band gap", "method": {"name": "G₀W₀ from r²SCAN, without phonons or spin–orbit coupling, but for the values that name the coupling", "program": "dft", "known_error": "In our tests on 11 crystals to which it gave over 7 eV, G₀W₀ from r²SCAN missed the measured band gap by 0.45 eV on average and by up to 0.9, and was too wide in all five oxides and too narrow in three of four fluorides."}, "notes": ["For the gap with spin–orbit coupling, each band edge is moved as the coupling moves it in r²SCAN.", "Excitons absorb light below this gap: in our calculations on halides by 0.1 eV in a network with a narrow gap, as in PbI₂, and by 0.5 to 2.3 eV where the gap is wide or the complexes are separate, as in NaCl, LiF and Cs₂TiBr₆.", "The DFT code gives the quasiparticle levels, and our own scripts extrapolate them in plane waves and k-points and interpolate them onto a denser mesh of k-points.", "Coordinates of k are in the reciprocal axes of the conventional cell."], "caution": "Some of these results are doubtful; see the notes after them.", "values": {"band_gap_eV": 10.52, "gap_type": "indirect, but nearly direct", "valence_top_at": "zone-boundary point k = (0.5, 0, 0.5)", "conduction_bottom_at": "Γ", "least_direct_gap_eV": 10.55, "least_direct_gap_at": "Γ", "numerical_error_eV": 0.1, "quasiparticle_weight_at_valence_top": 0.81, "quasiparticle_weight_at_conduction_bottom": 0.88, "gap_between_the_same_states_in_r²SCAN_eV": 6.27, "gap_between_the_same_states_with_bare_exchange_eV": 18.3, "band_gap_with_spin_orbit_eV": 10.52, "least_direct_gap_with_spin_orbit_eV": 10.55}, "structure": {"cell": {"a": 7.616, "c": 7.703}, "sites": [["Rb", "3a", 0, 0, 0], ["Sb", "3b", 0, 0, 0.5], ["F", "18f", 0.0585, 0.2236, 0.6454]], "relaxed_in": "r²SCAN", "starting_structure": "a calculated one from the Materials Project"}, "ground_state": {"method": "r²SCAN", "program": "dft", "energy_above_hull_meV_per_atom": 0, "band_gap_eV": 6.27, "band_gap_with_spin_orbit_eV": 6.28, "magnetic_order": "none"}, "notes_on_the_results": {"notes": ["Other k-points, in another valley or along a flat band, lie so near an edge in energy that whether the gap is direct is too close to tell. Taken at face value, the valence band is 0.02 eV lower at the zone-boundary point k = (0.5, 0.5, 0) than at the zone-boundary point k = (0.5, 0, 0.5).", "In r²SCAN the valence-band top is at Γ, where G₀W₀'s band is too near its own top to tell which is higher.", "On 54 k-points, with the screening and the empty bands cut off at 100 eV, G₀W₀'s gap is an unconverged 10.20 eV. Extrapolating the mesh, from 16 and 54 points, changes that by −0.01 eV. Extrapolating the basis, by runs with harder PAW files and cutoffs of up to 260 eV on a coarser mesh, and by a remainder that is fitted to higher cutoffs in small cells, changes it by +0.33 eV. An edge lies between the mesh's points, where the correction is interpolated. The numerical error is about ±0.10 eV, mostly from the basis.", "Leaving out phonons usually makes so wide a gap wider than the real one, but G₀W₀ itself can fall short here, and the two errors then partly cancel: against measured gaps with the phonons' narrowing removed, G₀W₀ from r²SCAN was 0.3 eV too narrow in MgO and 0.9 in LiF.", "Spin–orbit coupling changes r²SCAN's gap by under 0.02 eV."]}, "run_times": {"this_property": ["G₀W₀@r²SCAN quasiparticle energies with their ground state, 6 runs (8 atoms): from 3 s (4 k-points, 326 bands, 100 eV screening cutoff) to 21 s (54 k-points, 326 bands, 100 eV screening cutoff) on 4 vCPUs, summing to 58 s.", "r²SCAN single point with band energies (8 atoms, 81 k-points, bands at 10 k-points): 6 s on 4 vCPUs (Intel Xeon).", "r²SCAN+SOC single point with band energies (8 atoms, 81 k-points, with a search for the band edges over many further k-points): 11 s on 16 vCPUs (Intel Xeon).", "Together these used 7.2 vCPU-minutes."]}}